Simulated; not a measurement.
{"formula": "Y4Pd3Ga", "space_group": "Pmm2", "property": "electric field gradients and quadrupole couplings", "method": {"name": "r²SCAN", "program": "our DFT code", "known_error": "In our tests on 74 crystals, 83 quadrupole couplings of various elements lay typically 10% from the measured ones, and within 25% four times in five, though small ones can be far off."}, "notes": ["The gradients are for atoms at rest. Vzz is the tensor's principal value of largest size. A coupling is the size of eQVzz/h, for the isotope's tabulated quadrupole moment Q (Stone, IAEA, INDC(NDS)-0833, 2021). A site's number counts its element's sites in the structure's order."], "caution": "Some of these results are doubtful; see the notes after them.", "structure": {"cell": {"a": 3.772, "b": 4.491, "c": 10.718}, "sites": [["Y", "1a", 0, 0, 0], ["Y", "1b", 0, 0.5, 0.2845], ["Y", "1c", 0.5, 0, 0.503], ["Y", "1d", 0.5, 0.5, 0.7738], ["Pd", "1a", 0, 0, 0.7224], ["Pd", "1b", 0, 0.5, 0.5553], ["Pd", "1c", 0.5, 0, 0.2183], ["Ga", "1d", 0.5, 0.5, 0.0605]], "relaxed_in": "r²SCAN", "starting_structure": "a calculated one from the Alexandria database"}, "values": {"sites": {"Y1": {"Vzz_1e21_V_per_m2": -1.39, "asymmetry": 0.1}, "Y2": {"Vzz_1e21_V_per_m2": -1.92, "asymmetry": 0.52}, "Y3": {"Vzz_1e21_V_per_m2": -0.45, "asymmetry": 0.22}, "Y4": {"Vzz_1e21_V_per_m2": 1.41, "asymmetry": 0.63}, "Pd1": {"Vzz_1e21_V_per_m2": -4.26, "asymmetry": 0.82, "isotope": "105Pd", "quadrupole_coupling_size_MHz": 67.9, "highest_NQR_line_MHz": 18.5}, "Pd2": {"Vzz_1e21_V_per_m2": -6.2, "asymmetry": 0.42, "isotope": "105Pd", "quadrupole_coupling_size_MHz": 98.9, "highest_NQR_line_MHz": 28.7}, "Pd3": {"Vzz_1e21_V_per_m2": 7.97, "asymmetry": 0.5, "isotope": "105Pd", "quadrupole_coupling_size_MHz": 127, "highest_NQR_line_MHz": 36.5}, "Ga": {"Vzz_1e21_V_per_m2": 5.46, "asymmetry": 0.29, "Vzz_axis": "along a", "isotope": "69Ga", "quadrupole_coupling_size_MHz": 22.6, "highest_NQR_line_MHz": 11.5}}}, "ground_state": {"method": "r²SCAN", "program": "our DFT code", "energy_above_hull_meV_per_atom": 20, "magnetic_order": "none"}, "notes_on_the_results": {"notes": ["By Löwdin's projections, Ga's p orbital along the axis of Vzz holds 0.78 electrons, and the two across it 0.94 each on average. These counts move charge from anions to cations, so they compare only between sites with like neighbours, and to about 0.03 electron. In our tests an imbalance of under 0.2 electron followed the gradient poorly.", "The gradient at Pd1, Pd2 and Pd3 is what is left of large parts that cancel. In our repeats of gradients over 0.3 × 10²¹ V/m² that passed our other checks, our DFT code's and VASP's sizes differed by over a quarter at 3 of 36 sites of Pd and 12 of 55 of Pt.", "At Y1, Y2, Y3, Y4, Pd1, Pd2 and Pd3, a coarser mesh of k-points may change the gradient by up to a quarter, or by 0.04 × 10²¹ V/m² where it is small.", "Where the asymmetry is near 1, Vzz's sign and axis say little."]}, "run_times": {"this_property": ["Our DFT code, r²SCAN single point with electric field gradients, 2 runs (8 atoms): 23 s (960 k-points) and 36 s (2,244 k-points) on 16 vCPUs (AMD EPYC).", "Our DFT code, r²SCAN single point (8 atoms, 480 k-points): 47 s on 4 vCPUs (AMD EPYC).", "Together these used 19 vCPU-minutes."]}}